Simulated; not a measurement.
{"series": "Core levels after a step on amorphous SiO₂ with 4.1 OH per nm²: SiMe₂(NMe₂)₂ loses one NMe₂ after another, the first as it arrives from the gas", "what_changes": "the number of ligands already lost", "about": "These values are gathered from the members' own records, and the series may have further members that aren't given here. A pair of members is compared in the methods that have both. The methods disagree on it if two put it in opposite orders, each by more than any stated margin, and it's otherwise too close to tell if one is within that margin. Signs are counted likewise. A percentage is null where the mean size is within the margin. Agreement between methods doesn't show that they're right.", "quantities": [{"quantity": "Si 2p3/2 binding energy from the clean face's vacuum level, in eV", "methods_and_checks": ["Plane-wave PAW DFT in VASP 6.6.1, as the difference of total energies with and without a core hole, corrected on a surface for the hole's periodic images. Each functional takes the same structure, which r²SCAN+rVV10 in our DFT code relaxed, mostly from a learned potential's proposal. Each element's binding energies are tied to one measured line, so the functionals' agreement on their size shows little, and it's their changes between members that test them. The runs have a frozen core, and on our test molecules r²SCAN's 2p shifts of Al, Si, P and S were on average 6 to 7% larger than all-electron PySCF's, by up to 0.6 eV, and some metals' were off by as large a share or more. A small shift whose initial- and final-state parts nearly cancel can be off by a larger one. A member with unlike atoms of an element gives the sort that its note names. Unless the quantity names an element, that atom can be of another element from one member to the next, as the one that binds comes first. Outside metals each face has its own zero, its vacuum level, so a change of binding energy between faces includes that of their potentials, and spectra wouldn't show it as it stands. Members can differ in their site and coverage, and their own records have the known errors."], "members": [{"member": "0", "note": "2p3/2 of Si in C4H12NSi, bonded to N and 2 C, and to O of the surface; its own record has a doubt; its sort is unchecked against measurements", "r²SCAN": 107.15, "HSE06": 107.18, "PBEsol": 107.06}, {"member": "1", "note": "2p3/2 of Si in C2H6Si, bonded to 2 C, and to 2 O of the surface; its sort is unchecked against measurements", "r²SCAN": 107.66, "HSE06": 107.7, "PBEsol": 107.54}], "agreement": {"margin": 0.1, "all methods": {"on_each_member's_sign": {"agree": 2, "disagree": 0}, "on_each_pair's_order": {"agree": 1, "disagree": 0}}, "HSE06 against r²SCAN": {"on_each_member's_sign": {"agree": 2, "disagree": 0}, "on_each_pair's_order": {"agree": 1, "disagree": 0}, "mean_difference": 0.035, "mean_absolute_difference_as_percent_of_the_mean_size": 0.0, "mean_absolute_difference_in_changes_between_members_as_percent_of_their_mean_size": 2.0}, "PBEsol against r²SCAN": {"on_each_member's_sign": {"agree": 2, "disagree": 0}, "on_each_pair's_order": {"agree": 1, "disagree": 0}, "mean_difference": -0.105, "mean_absolute_difference_as_percent_of_the_mean_size": 0.1, "mean_absolute_difference_in_changes_between_members_as_percent_of_their_mean_size": 5.9}}}, {"quantity": "C 1s binding energy from the clean face's vacuum level, in eV", "methods_and_checks": ["Plane-wave PAW DFT in VASP 6.6.1, as the difference of total energies with and without a core hole, corrected on a surface for the hole's periodic images. Each functional takes the same structure, which r²SCAN+rVV10 in our DFT code relaxed, mostly from a learned potential's proposal. Each element's binding energies are tied to one measured line, so the functionals' agreement on their size shows little, and it's their changes between members that test them. The runs have a frozen core, and on our test molecules r²SCAN's 2p shifts of Al, Si, P and S were on average 6 to 7% larger than all-electron PySCF's, by up to 0.6 eV, and some metals' were off by as large a share or more. A small shift whose initial- and final-state parts nearly cancel can be off by a larger one. A member with unlike atoms of an element gives the sort that its note names. Unless the quantity names an element, that atom can be of another element from one member to the next, as the one that binds comes first. Outside metals each face has its own zero, its vacuum level, so a change of binding energy between faces includes that of their potentials, and spectra wouldn't show it as it stands. Members can differ in their site and coverage, and their own records have the known errors."], "members": [{"member": "0", "note": "1s of C in C4H12NSi, bonded to 3 H and N; its own record has a doubt; its sort is unchecked against measurements", "r²SCAN": 291.25, "HSE06": 291.27, "PBEsol": 291.17}, {"member": "1", "note": "1s of C in C2H6Si, bonded to 3 H and Si; its sort is unchecked against measurements", "r²SCAN": 290.11, "HSE06": 290.15, "PBEsol": 290.12}], "agreement": {"margin": 0.1, "all methods": {"on_each_member's_sign": {"agree": 2, "disagree": 0}, "on_each_pair's_order": {"agree": 1, "disagree": 0}}, "HSE06 against r²SCAN": {"on_each_member's_sign": {"agree": 2, "disagree": 0}, "on_each_pair's_order": {"agree": 1, "disagree": 0}, "mean_difference": 0.03, "mean_absolute_difference_as_percent_of_the_mean_size": 0.0, "mean_absolute_difference_in_changes_between_members_as_percent_of_their_mean_size": 1.8}, "PBEsol against r²SCAN": {"on_each_member's_sign": {"agree": 2, "disagree": 0}, "on_each_pair's_order": {"agree": 1, "disagree": 0}, "mean_difference": -0.035, "mean_absolute_difference_as_percent_of_the_mean_size": 0.0, "mean_absolute_difference_in_changes_between_members_as_percent_of_their_mean_size": 7.9}}}, {"quantity": "shift from the substrate's own line, of a surface atom that the species has changed, in eV", "methods_and_checks": ["Plane-wave PAW DFT in VASP 6.6.1, as the difference of total energies with and without a core hole, corrected on a surface for the hole's periodic images. Each functional takes the same structure, which r²SCAN+rVV10 in our DFT code relaxed, mostly from a learned potential's proposal. Each element's binding energies are tied to one measured line, so the functionals' agreement on their size shows little, and it's their changes between members that test them. The runs have a frozen core, and on our test molecules r²SCAN's 2p shifts of Al, Si, P and S were on average 6 to 7% larger than all-electron PySCF's, by up to 0.6 eV, and some metals' were off by as large a share or more. A small shift whose initial- and final-state parts nearly cancel can be off by a larger one. A member with unlike atoms of an element gives the sort that its note names. Unless the quantity names an element, that atom can be of another element from one member to the next, as the one that binds comes first. Outside metals each face has its own zero, its vacuum level, so a change of binding energy between faces includes that of their potentials, and spectra wouldn't show it as it stands. Members can differ in their site and coverage, and their own records have the known errors."], "members": [{"member": "0", "note": "1s of surface O bonded to Si, and to Si of the species; its own record has a doubt; its sort is unchecked against measurements", "r²SCAN": -0.29, "HSE06": -0.3, "PBEsol": -0.25}, {"member": "1", "note": "1s of surface O bonded to Si, and to Si of the species; its sort is unchecked against measurements", "r²SCAN": -0.22, "HSE06": -0.21, "PBEsol": -0.19}], "agreement": {"margin": 0.1, "all methods": {"on_each_member's_sign": {"agree": 2, "disagree": 0}, "on_each_pair's_order": {"agree": 0, "disagree": 0, "too_close_to_tell": 1}}, "HSE06 against r²SCAN": {"on_each_member's_sign": {"agree": 2, "disagree": 0}, "on_each_pair's_order": {"agree": 0, "disagree": 0, "too_close_to_tell": 1}, "mean_difference": 0.0, "mean_absolute_difference_as_percent_of_the_mean_size": 3.9, "mean_absolute_difference_in_changes_between_members_as_percent_of_their_mean_size": null}, "PBEsol against r²SCAN": {"on_each_member's_sign": {"agree": 2, "disagree": 0}, "on_each_pair's_order": {"agree": 0, "disagree": 0, "too_close_to_tell": 1}, "mean_difference": 0.035, "mean_absolute_difference_as_percent_of_the_mean_size": 13.7, "mean_absolute_difference_in_changes_between_members_as_percent_of_their_mean_size": null}}}]}